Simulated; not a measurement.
{"material": "amorphous B₅₇La₃₁Al₁₂ oxide", "family": "silicate glasses and oxynitrides", "design": {"base": "B", "second": "La", "second_percent": 31, "third": "Al", "third_percent": 12, "fourth": null, "fourth_percent": 0, "nitrogen": 0}, "nominal_atomic_percent": {"Al": 4.8, "B": 22.8, "La": 12.4, "O": 60.0}, "method": "One cell of this glass, which learned potentials quenched from the melt and DFT then relaxed. One cell's values scatter about the glass's. Springs kept the hot anions from pairing. So fast a quench leaves more disorder than a real glass has, and the composition may really crystallise or unmix. VASP then calculated the cells in r²SCAN+rVV10 at one k-point, without spin. A cell counts as relaxed if no force is over 0.15 eV/Å. A learned potential proposes how the ions follow a strain or a field, and directions in which it slides are pinned. That can leave one cell's modulus a fifth too high. The moduli are Voigt's averages, an upper bound. Neighbours are counted within 1.32 times the cation's usual distance to its three nearest anions, and their means are over the cations. The mean bond length averages each kind of bond's median. The formation energy is from the elements' crystals and molecules, whose runs had their own cutoff and k-meshes, with no correction. The electrons' responses are plain r²SCAN's. The spectrum is of independent electrons on a finer mesh, with the empty bands raised by HSE06's shift. Tauc's line is fitted where α is 30,000 to 200,000 per cm, and no gap is given where it ends well below the cells' lowest transitions. The index is at 633 nm, from ε∞ in a finite field, with that spectrum's dispersion.", "check_against_measurements": {"summary": "Against measurements on dense films and bulk glasses of oxides and oxynitrides, this method's mean error, and its root-mean-square error in a change, were: density 1% low and 5% (45 cases); Young's modulus 18% low and 21% (29 cases); index 1% high and 3% (34 cases); dielectric constant κ 3% low and 37% (76 cases); Tauc gap 13% low and 23% (31 cases, and 1 with no value). Over amorphous materials of all sorts, they were 1% high and 2% for 50 bond lengths, and 1% high and 13% for 53 coordination numbers. No formation energy or thermal conductivity was compared.", "properties": {"density": {"bar": "met", "least_change_taken_as_resolved": "12%"}, "Young's modulus": {"bar": "missed, with an error in a change of 21% (23% among films), against a bar of 11% and 64% for predicting no change", "least_change_taken_as_resolved": "26%"}, "refractive index": {"bar": "missed, with an error in a change of 4.1% among films, against a bar of 3.5% and 19% for predicting no change", "least_change_taken_as_resolved": "7%"}, "dielectric constant κ": {"bar": "missed, with an error in a change of 37% (45% among films), against a bar of 15% and 90% for predicting no change", "least_change_taken_as_resolved": "57%"}, "Tauc gap": {"bar": "missed, with an error in a change of 23%, against a bar of 9% and 39% for predicting no change", "least_change_taken_as_resolved": "26%"}, "mean bond length": {"bar": "missed, with an error in a change of 2.7% among films, against a bar of 2% and 22% for predicting no change", "least_change_taken_as_resolved": "4%"}, "mean coordination number": {"bar": "missed, with an error in a change of 13% (15% among films), against a bar of 10% and 69% for predicting no change", "least_change_taken_as_resolved": "17%"}}}, "known_limit": "In the comparison with measurements, five of nine films with much La or Zr had a calculated κ of 1.6 to 1.8 times the measured one, though two of LaLuO₃ had a third too little. So a rise in κ that comes from adding either may not be real.", "atoms_in_the_cell": {"Al": 5, "B": 22, "La": 13, "O": 60}, "density_g_per_cm3": 4.138, "youngs_modulus_gpa": 62.286, "mean_coordination": 4.95, "mean_bond_length_angstrom": 2.077, "formation_energy_ev_per_atom": -3.099, "static_dielectric_constant": 12.225, "refractive_index": 1.764, "tauc_gap_ev": 6.312, "bulk_modulus_gpa": 60.864, "shear_modulus_gpa": 23.426, "electronic_dielectric_constant": 3.058, "hse06_gap_between_levels_at_gamma_ev": 5.86, "failures": [], "structure_from_the_learned_potential": {"cubic_cell_side_angstrom": 10.833, "positions_angstrom": {"Al": [[7.16, 3.696, 5.933], [9.967, 3.866, 0.359], [8.996, 5.383, 8.298], [6.757, 3.094, 10.699], [7.946, 9.777, 9.762]], "B": [[0.869, 3.472, 5.067], [4.766, 10.143, 2.703], [3.172, 0.206, 4.185], [6.313, 1.218, 6.971], [1.861, 8.784, 4.331], [2.816, 9.33, 8.114], [8.77, 8.766, 1.487], [9.174, 8.328, 7.714], [7.689, 5.46, 10.639], [3.099, 3.161, 0.268], [6.193, 6.27, 5.71], [1.226, 0.11, 9.261], [8.698, 1.439, 10.348], [3.28, 2.053, 5.998], [0.016, 1.24, 0.092], [10.574, 2.687, 3.067], [2.668, 6.193, 8.862], [9.627, 5.126, 5.731], [1.81, 5.247, 1.17], [2.943, 4.293, 4.811], [5.649, 9.235, 0.607], [7.854, 10.734, 5.705]], "La": [[4.435, 0.752, 9.725], [8.232, 1.216, 2.827], [8.834, 8.381, 4.362], [4.825, 9.126, 5.966], [0.954, 6.984, 6.53], [7.95, 5.033, 3.106], [0.342, 0.091, 5.853], [5.825, 7.364, 9.167], [10.595, 6.956, 10.672], [4.185, 6.832, 2.571], [4.912, 3.148, 2.829], [4.772, 4.12, 8.065], [1.012, 3.334, 8.281]], "O": [[3.521, 3.009, 5.015], [8.133, 9.674, 2.281], [8.021, 8.801, 8.323], [3.498, 5.033, 3.899], [6.972, 2.907, 4.133], [2.77, 7.834, 4.601], [9.647, 3.198, 2.15], [8.985, 10.828, 4.919], [5.859, 4.941, 5.684], [0.484, 3.624, 3.771], [0.31, 2.525, 10.697], [1.634, 7.055, 9.13], [7.577, 4.608, 7.589], [2.162, 6.534, 1.375], [9.73, 7.112, 8.079], [2.783, 4.228, 1.137], [6.486, 4.834, 10.479], [7.631, 0.891, 6.609], [4.945, 9.051, 3.413], [6.225, 9.697, 10.249], [10.597, 1.386, 3.357], [4.091, 8.885, 8.288], [3.209, 2.305, 7.29], [3.757, 2.117, 0.833], [6.642, 2.324, 1.408], [10.257, 4.911, 6.946], [3.053, 0.764, 5.448], [2.455, 5.299, 7.806], [6.977, 6.829, 4.731], [8.514, 2.794, 10.367], [8.757, 4.206, 5.238], [5.431, 0.297, 7.422], [0.86, 0.217, 10.588], [0.486, 4.973, 0.948], [5.509, 7.932, 0.782], [3.922, 6.14, 9.423], [2.112, 9.202, 6.968], [5.645, 7.06, 6.725], [9.557, 0.887, 0.491], [0.606, 2.484, 5.931], [5.711, 2.494, 9.467], [5.074, 10.277, 1.357], [2.364, 10.151, 9.162], [1.746, 4.524, 5.473], [9.319, 7.629, 2.032], [6.02, 2.525, 6.713], [2.261, 10.092, 3.878], [9.831, 8.995, 6.739], [2.928, 3.202, 9.745], [10.159, 4.734, 9.516], [5.829, 5.204, 2.421], [8.053, 6.389, 9.718], [6.999, 9.726, 5.408], [0.649, 0.762, 8.243], [8.933, 8.939, 0.108], [8.598, 5.111, 0.773], [0.535, 8.708, 4.593], [4.237, 0.48, 3.359], [9.902, 6.27, 5.041], [8.093, 0.635, 9.489]]}}, "structure_relaxed_by_dft": {"cubic_cell_side_angstrom": 10.799, "positions_angstrom": {"Al": [[7.142, 3.642, 5.893], [9.93, 3.857, 0.367], [8.971, 5.364, 8.272], [6.734, 3.078, 10.647], [7.937, 9.75, 9.708]], "B": [[0.873, 3.455, 5.046], [4.728, 10.126, 2.692], [3.163, 0.22, 4.189], [6.285, 1.204, 6.969], [1.851, 8.741, 4.306], [2.814, 9.286, 8.102], [8.709, 8.72, 1.467], [9.143, 8.294, 7.678], [7.647, 5.438, 10.597], [3.088, 3.185, 0.283], [6.168, 6.24, 5.7], [1.22, 0.106, 9.254], [8.683, 1.442, 10.302], [3.282, 2.056, 5.999], [0.025, 1.238, 0.124], [10.563, 2.663, 3.038], [2.669, 6.203, 8.841], [9.583, 5.071, 5.709], [1.789, 5.259, 1.182], [2.932, 4.293, 4.792], [5.654, 9.218, 0.616], [7.835, 10.731, 5.689]], "La": [[4.412, 0.749, 9.741], [8.206, 1.204, 2.809], [8.796, 8.37, 4.337], [4.813, 9.088, 5.953], [0.949, 6.95, 6.488], [7.96, 5.068, 3.11], [0.356, 0.085, 5.849], [5.809, 7.35, 9.16], [10.593, 6.942, 10.653], [4.169, 6.805, 2.534], [4.912, 3.148, 2.834], [4.791, 4.136, 8.034], [1.017, 3.325, 8.257]], "O": [[3.503, 3.007, 5.005], [8.065, 9.639, 2.246], [7.984, 8.763, 8.277], [3.492, 5.03, 3.876], [6.947, 2.869, 4.1], [2.762, 7.792, 4.583], [9.612, 3.189, 2.147], [8.971, 0.017, 4.907], [5.859, 4.905, 5.637], [0.526, 3.591, 3.737], [0.311, 2.522, 10.676], [1.639, 7.07, 9.114], [7.564, 4.571, 7.55], [2.109, 6.564, 1.363], [9.704, 7.08, 8.04], [2.786, 4.265, 1.145], [6.438, 4.816, 10.419], [7.619, 0.903, 6.617], [4.9, 9.032, 3.406], [6.235, 9.686, 10.234], [10.598, 1.355, 3.304], [4.089, 8.837, 8.283], [3.206, 2.324, 7.291], [3.736, 2.133, 0.855], [6.616, 2.274, 1.371], [10.23, 4.886, 6.922], [3.066, 0.764, 5.459], [2.449, 5.315, 7.781], [6.94, 6.848, 4.736], [8.495, 2.798, 10.324], [8.756, 4.111, 5.214], [5.41, 0.273, 7.413], [0.881, 0.218, 10.59], [0.468, 4.957, 0.974], [5.525, 7.91, 0.793], [3.916, 6.133, 9.411], [2.117, 9.151, 6.946], [5.599, 6.99, 6.74], [9.522, 0.883, 0.5], [0.608, 2.471, 5.912], [5.698, 2.475, 9.407], [5.026, 10.249, 1.34], [2.368, 10.125, 9.137], [1.732, 4.528, 5.454], [9.23, 7.573, 2.03], [5.974, 2.501, 6.673], [2.249, 10.068, 3.899], [9.804, 8.969, 6.705], [2.919, 3.221, 9.726], [10.138, 4.731, 9.496], [5.846, 5.196, 2.412], [8.027, 6.362, 9.675], [6.961, 9.74, 5.368], [0.624, 0.754, 8.241], [8.917, 8.898, 0.09], [8.546, 5.079, 0.77], [0.52, 8.656, 4.551], [4.215, 0.5, 3.344], [9.805, 6.225, 5.011], [8.108, 0.635, 9.425]]}}, "run_times": ["melt and quench on the learned potential PET-MAD-S 1.6 (with VASP's single points, to correct its pressure), 6 runs (100 atoms): 6,269 to 7,016 s each on 4 vCPUs (AMD EPYC).", "r²SCAN+rVV10 relaxation in VASP, 6 runs (100 atoms): 370 to 1,693 s each on 16 vCPUs (AMD EPYC).", "r²SCAN response to a field in VASP, 4 runs (100 atoms): 1,888 to 3,149 s each on 16 vCPUs (AMD EPYC).", "r²SCAN+rVV10 force constants in VASP, 4 runs (100 atoms): 728 to 1,254 s each on 16 vCPUs (AMD EPYC).", "r²SCAN+rVV10 elastic constants in VASP, 6 runs (100 atoms): 1,144 to 1,977 s each on 16 vCPUs (AMD EPYC, Intel Xeon).", "HSE06 levels in VASP, 4 runs (100 atoms): 227 to 319 s each on 16 vCPUs (AMD EPYC).", "r²SCAN optical spectrum in VASP, 4 runs (100 atoms): 625 to 1,813 s each on 16 vCPUs (AMD EPYC, Intel Xeon)."]}